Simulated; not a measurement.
{"formula": "Sr3SbP", "space_group": "P2_1/c", "property": "effective masses", "method": {"name": "r²SCAN+rVV10 without spin–orbit coupling or phonons, as the bare bands' conductivity masses, averaged over each edge's carriers at 300 K", "program": "The DFT code and BoltzTraP2 26.3.1", "known_error": "In our tests against HSE06 with spin–orbit coupling, r²SCAN's mean masses were 8% off for the electrons of 12 semiconductors and 13% off for the holes of nine, which were mostly too light."}, "notes": ["A carrier's mass is the harmonic mean over directions.", "The distance to the next band is the least at one k-point, among the states within 0.1 eV of the edge.", "The remaining notes are on the crystal's structure and ground state.", "Without spin–orbit coupling, a narrow gap in r²SCAN+rVV10 of a compound of Sb, Te, Hg or Tl can be too wide as well as too narrow."], "caution": "The crystal's structure or ground state is in some doubt; see the notes after the results.", "values": {"electron_mass_mₑ": 0.31, "electron_masses_by_direction_mₑ": {"at 9° from [101]": 0.25, "at 11° from [10−1]": 0.28, "along b": 0.52}, "electron_density_of_states_mass_mₑ": 0.29, "effective_density_of_conduction_states_at_300_K_per_cm3": 4e+18, "conduction_bottom_at": "Γ", "distance_to_the_next_conduction_band_eV": 0.28, "hole_mass_mₑ": 1.8, "hole_masses_by_direction_mₑ": {"along b": 0.86, "at 2° from the normal to the ab plane": 2.9, "at 2° from a": 6.9}, "hole_density_of_states_mass_mₑ": 3.3, "effective_density_of_valence_states_at_300_K_per_cm3": 1.5e+20, "valence_top_at": "Γ", "distance_to_the_next_valence_band_eV": 0.07}, "structure": {"cell": {"a": 9.192, "b": 8.461, "c": 8.864, "beta": 99.17}, "sites": [["Sr", "4e", 0.0508, -0.0024, 0.2191], ["Sr", "4e", 0.262, 0.6136, 0.081], ["Sr", "4e", 0.3689, 0.2051, 0.9814], ["Sb", "4e", 0.4115, 0.5655, 0.7637], ["P", "4e", 0.0586, 0.218, 0.5105]], "relaxed_in": "r²SCAN+rVV10", "starting_structure": "a calculated one from the Alexandria database"}, "ground_state": {"method": "r²SCAN+rVV10", "program": "dft", "energy_above_hull_meV_per_atom": 43, "magnetic_order": "none"}, "notes_on_the_results": {"notes": ["The remaining notes are on the crystal's structure and ground state.", "The crystal lies 43 meV per atom above another structure of this formula, one built by analogy with a form of Ca₃SbP, in space group Pnma."]}, "run_times": {"this_property": ["r²SCAN+rVV10 single point with band energies, 7 runs (20 atoms, 3×3×3 k-mesh): from 9 s (bands at 1 k-point) to 56 s (bands at 320 k-points) on 16 vCPUs (AMD EPYC), summing to 3.3 min.", "BoltzTraP2, band interpolation and Boltzmann transport (20 atoms, 9 bands, 623 irreducible k-points): 20 s on 4 vCPUs (Intel Xeon).", "Together these used 55 vCPU-minutes."]}}